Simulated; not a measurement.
{"formula": "V3Ir2Pt", "space_group": "P4/mmm", "property": "optical response and colour of a metal", "method": {"name": "r²SCAN", "program": "dft", "known_error": "In our tests on 21 metals, its reflectance near 633 nm missed the measured one by 4 percentage points in the median, but by 19 to 28 in copper, TiN and AuAl₂, and in an earlier test by 38 in VN."}, "notes": ["The spectrum is that of independent particles, without local fields or spin–orbit coupling. The free electrons' damping isn't calculated, but taken as 0.1 eV. The transitions between bands are smeared by 0.1 eV, and their lifetimes, which would smooth peaks and dips, are left out.", "A reflectance is a flat surface's at normal incidence, and the colour is that of its mirror reflection in daylight. They and ε are means over polarisations. The film is free-standing and has that mean ε, and the sunlight is AM1.5G. The sphere is far smaller than the wavelength, and a value for a range is a mean over photon energy.", "These are the figures of the magnetic order that is given, and can change much with that order. The plasma energy and colour can be far off if the moments are false.", "The lowest plasmon is taken as the first energy at which ε₁ rises through zero with an ε₂ under 2, or under 5 if that zero is sharp. The strongest peak of energy loss can lie far higher. Over 8 eV ε₁ often grazes zero, so the plasmon can be many eV wide, and another zero could have counted. Its energy hasn't been tested against measurement."], "caution": "The crystal's structure or ground state is in some doubt; see the notes after the results.", "values": {"unscreened_plasma_energy_of_free_electrons_eV": 5.27, "least_unscreened_plasma_energy_over_polarisations_eV": 4.57, "polarisation_of_plasmon_and_onset": "across c", "lowest_plasmon_eV": 12.53, "interband_onset_eV": null, "reflectance_percent": {"450 nm": 63, "550 nm": 61, "633 nm": 62, "650 nm": 61}, "permittivity_at_633_nm": {"ε1": 5.2, "ε2": 38}, "interband_ε2": {"0.5 eV": 38, "0.75 eV": 32, "1 eV": 34, "1.25 eV": 38, "1.5 eV": 38, "2 eV": 37, "3 eV": 26, "5 eV": 10}, "colour_CIELAB": {"L*": 82, "a*": 1, "b*": -1, "C*": 1}, "sunlight_absorbed_by_an_opaque_piece_percent": 37, "daylight_through_a_10_nm_film_percent": 11, "width_of_hyperbolic_range_eV": 0.0, "absorption_of_a_small_sphere_in_water_um2_per_um3": {"400 to 700 nm": 8.0, "700 to 1350 nm": 3.5}, "mean_interband_ε2_from_800_to_2500_nm": 35}, "structure": {"cell": {"a": 2.727, "c": 11.166}, "sites": [["V", "1a", 0, 0, 0], ["V", "2g", 0, 0, 0.3263], ["Ir", "2h", 0.5, 0.5, 0.1637], ["Pt", "1d", 0.5, 0.5, 0.5]], "relaxed_in": "r²SCAN", "starting_structure": "a calculated one from the Alexandria database"}, "ground_state": {"method": "r²SCAN", "program": "dft", "energy_above_hull_meV_per_atom": 46, "magnetic_order": "antiferromagnetic"}, "notes_on_the_results": {"notes": ["The free electrons' plasma energy is 5.27 eV (5.6 across c and 4.6 along c). The plasmon is given for light polarised across c, where the crystal conducts best. That polarisation's ε₁ first rises through zero at 0.94 eV, but with an ε₂ of 33 that is too damped to count as a plasmon. The lowest zero that is sharp, or has little loss, is the plasmon at 12.53 eV.", "Up to 8 eV, the mean ε₂ of the transitions between bands has a local peak of 39 at 1.4 eV. For light polarised across c, the ε₂ of the transitions between bands is already over 1 at 0.3 eV, the lowest energy that is looked at, so no onset is given. A clear window, in which it stays under 1 just above the plasmon, is looked for only where the plasmon lies under 5 eV.", "At 633 nm, depending on the polarisation, it reflects 63% across c and 58% along c, a contrast of 5 points.", "The absorption of a small sphere of it in water has no strong, clear peak between 0.5 and 5 eV, but rises to 49 μm² per μm³ by 5 eV. The sphere's plasmon needs ε₁ near −3.5 and a small ε₂.", "From 2.50 eV to 2.82 eV, ε₁ is negative for one polarisation and positive for another, and that is the widest of several such stretches. But to count as hyperbolic it has to be larger in size than ε₂ in both, and no such range is 0.05 eV wide. Within that stretch it comes nearest at 2.68 eV, where ε is −4.9 + 35i across c and 2.1 + 26i along c.", "The remaining notes are on the crystal's structure and ground state.", "DFT often gives a metal weak moments that the real one lacks, so this one's may not be real."]}, "run_times": {"this_property": ["r²SCAN single point with independent-particle optics (12 atoms, 675 k-points, 208 bands, k·p interpolation between the k-points, spin-polarised): 2.3 min on 16 vCPUs (AMD EPYC)."]}}